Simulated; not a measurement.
{"formula": "C3H9Cl2PPt", "space_group": "P2_1/c", "property": "relaxed structure and formation energy", "method": {"name": "r²SCAN+rVV10", "program": "dft", "known_error": "On molecular and organic crystals with hydrogen in our tests, none with a Hubbard U, it put 14 formation energies 0.1 eV per atom below their measured enthalpies, and made volumes 5% too small, on average. Its competing phases and elements may have used any of our builds. Put on one zero, their energies agreed within 0.13 meV per atom in nine of ten, but about one magnetic run in fifty ended in another state."}, "notes": ["The values with spin–orbit coupling rest on a further run, with no atom moved. All the others leave it out.", "The hull is built from a list of measured and predicted phases of these elements, in the same method. Most of those were relaxed by a learned potential and then loosely by DFT, which in a few left the potential's cell as it was.", "In our tests the cohesive energies of 22 transition metals missed by 0.4 eV per atom on average, and a compound carries its elements' errors in proportion.", "The formation energy leaves out zero-point energy, which matters with so much hydrogen.", "The cohesive energy is relative to free atoms, and not to free molecules.", "The groups are judged by their atoms' distances, and leave out bonds to metals.", "A label such as C1 counts that element's sites, in the structure's order.", "Our list of phases has no other structure of this formula, so none was compared.", "In a crystal of molecules, the gap in r²SCAN+rVV10 was typically 35 to 45% narrower than by G₀W₀ in our tests.", "With spin–orbit coupling a gap in r²SCAN+rVV10 is usually too narrow, so it needn't be nearer the real one than the gap without."], "values": {"formation_energy_eV_per_atom": -0.379, "energy_above_hull_meV_per_atom": 0, "cohesive_energy_eV_per_atom": 3.91, "band_gap_eV": 2.92, "gap_is_direct": false, "least_direct_gap_eV": 2.94, "density_g_per_cm3": 3.01, "volume_Å3_per_atom": 11.8, "magnetic_order": "none", "formation_energy_with_spin_orbit_eV_per_atom": -0.373, "band_gap_with_spin_orbit_eV": 2.76, "least_direct_gap_with_spin_orbit_eV": 2.77, "covalent_groups_of_non_metals_per_formula_unit": {"C3H9P": 1}, "dimensions_of_bonding": 0, "is_polar": false, "nearest_neighbours_Å": {"C–H": 1.09, "C–P": 1.8, "Pt–P": 2.2, "Pt–Cl": 2.3}, "neighbours": {"Pt": "1 P at 2.20 Å and 3 Cl (1 at 2.30, 1 at 2.32 and 1 at 2.45 Å) [PtPCl₃ square, angles 84 to 95°]", "C1, C2 and C3": "3 H at 1.09 Å and 1 P at 1.80 to 1.81 Å", "P": "3 C (2 at 1.80 and 1 at 1.81 Å) and 1 Pt at 2.20 Å", "H1, H2, H3, H4, H5, H6, H7, H8 and H9": "1 C at 1.09 Å", "Cl1": "2 Pt at 2.32 and 2.45 Å (96° apart)", "Cl2": "1 Pt at 2.30 Å"}, "shortest_distances_of_other_pairs_Å": {"Pt–Pt": 3.55}, "lowest_mixture_of_other_formulas": [{"formula": "CH4", "space_group": "I-43m", "share_of_atoms": 0.547, "formation_energy_eV_per_atom": -0.258, "structure_is_from": "the Materials Project"}, {"formula": "HCl", "space_group": "Cmc2_1", "share_of_atoms": 0.25, "formation_energy_eV_per_atom": -0.632, "structure_is_from": "the Materials Project"}, {"formula": "C", "share_of_atoms": 0.078}, {"formula": "PtP2", "space_group": "Pa-3", "share_of_atoms": 0.07, "formation_energy_eV_per_atom": -0.797, "structure_is_from": "the Materials Project"}, {"formula": "Pt5P2", "space_group": "C2/c", "share_of_atoms": 0.055, "formation_energy_eV_per_atom": -0.434, "structure_is_from": "the Materials Project"}], "energy_above_that_mixture_meV_per_atom": 0}, "measured": ["Measured at an unlisted temperature: a = 6.594 Å, b = 10.763 Å, c = 11.768 Å and β = 107.35° (Boag and Ravetz, Acta Crystallographica C, 1996; COD 2005224). The relaxed volume is 5.3% smaller. In the measured cell, the relaxed fractional coordinates put every atom but H within 0.16 Å of its measured place, and every H within 0.39 Å. A measured place of H is often rough, above all where it was found with X-rays, which hardly see H and put it too near the atom that it is bonded to.", "Measured: volume 12.46 Å³/atom (293 K, diffraction)."], "structure": {"cell": {"a": 6.47, "b": 10.502, "c": 11.629, "beta": 107.17}, "sites": [["Pt", "4e", 0.0023, 0.1077, 0.3827], ["C", "4e", 0.0879, 0.6189, 0.4142], ["C", "4e", 0.2619, 0.6718, 0.8139], ["C", "4e", 0.4685, 0.5836, 0.3408], ["P", "4e", 0.2072, 0.6602, 0.2971], ["H", "4e", 0.0667, 0.1677, 0.1014], ["H", "4e", 0.0638, 0.516, 0.4136], ["H", "4e", 0.1096, 0.6194, 0.7918], ["H", "4e", 0.1961, 0.6486, 0.5015], ["H", "4e", 0.3556, 0.6511, 0.9067], ["H", "4e", 0.3548, 0.6426, 0.754], ["H", "4e", 0.4459, 0.0189, 0.8465], ["H", "4e", 0.4389, 0.121, 0.0712], ["H", "4e", 0.4464, 0.1039, 0.2253], ["Cl", "4e", 0.2338, 0.0423, 0.5815], ["Cl", "4e", 0.2587, 0.2513, 0.3646]], "relaxed_in": "r²SCAN+rVV10", "before_relaxation": {"source": "a measured one from the Crystallography Open Database", "space_group": "P2_1/c", "cell": {"a": 6.594, "b": 10.763, "c": 11.768, "beta": 107.35}, "sites": [["Pt", "4e", 0.0038, 0.1054, 0.3862], ["C", "4e", 0.091, 0.627, 0.409], ["C", "4e", 0.261, 0.676, 0.801], ["C", "4e", 0.456, 0.585, 0.337], ["P", "4e", 0.2042, 0.6609, 0.2905], ["H", "4e", 0.02, 0.185, 0.093], ["H", "4e", 0.03, 0.544, 0.4], ["H", "4e", 0.129, 0.63, 0.779], ["H", "4e", 0.2, 0.63, 0.485], ["H", "4e", 0.341, 0.655, 0.881], ["H", "4e", 0.342, 0.655, 0.748], ["H", "4e", 0.436, 0.004, 0.841], ["H", "4e", 0.465, 0.114, 0.085], ["H", "4e", 0.466, 0.102, 0.218], ["Cl", "4e", 0.2294, 0.0395, 0.5794], ["Cl", "4e", 0.2522, 0.2455, 0.3686]]}}, "notes_on_the_results": {"notes": ["DFT reaches this structure both by itself and after a learned potential has taken the relaxation's first steps. No distortion of lower symmetry was looked for, except any that an order of spins or orbitals brings, so the crystal may be unstable against one.", "Its volume ends 5% smaller than in the measured structure from which it began. The calculation leaves out thermal and zero-point expansion.", "Through its 3 Cl, Pt shares an edge with 1 Pt. Through its 3 C, P shares no corner.", "The strongest bonds, judged by their lengths, form separate Pt₂C₆P₂H₁₈Cl₄ groups, and the shortest contact between those is H–H at 2.37 Å. Between atoms other than H it is C–Cl at 3.41 Å.", "The formation energy is relative to fcc Pt, graphite, black P (measured enthalpies usually start from red P or else from white P, which lies higher), H₂ molecules and Cl₂ molecules.", "The relaxed crystal is itself among the listed phases, one from the Materials Project, and the Materials Project or the COD lists a sample in its space group.", "No moments survive from a start with parallel spins.", "The band gap is indirect, from the zone-boundary point k = (0.5, 0, 0) to a point near k = (0, 0, 0.33). The least direct gap lies at a point near k = (0.25, 0, −0.17). Here k is in the reciprocal axes of the conventional cell."]}, "run_times": {"relaxation_and_ground_state": ["The learned potential PET-MAD, first guess at the structure, which DFT may not use (64 atoms): 22 s on 4 vCPUs (Intel Xeon).", "r²SCAN+rVV10 single point (64 atoms, 16 k-points, spin-polarised): 3 s on one H100 GPU.", "r²SCAN+rVV10 single point (64 atoms, 16 k-points, spin-polarised): 32 s on 16 vCPUs (Intel Xeon).", "r²SCAN+rVV10 single point (64 atoms, 12 k-points): 27 s on 4 vCPUs (Intel Xeon 6975P-C).", "r²SCAN+rVV10 relaxation, 3 runs (64 atoms): from 4 s (48 k-points, 2 steps) to 7 s (16 k-points, 10 steps) on one H100 GPU, summing to 16 s.", "r²SCAN+rVV10 relaxation (64 atoms, 12 k-points, 4 steps): 29 s on 4 vCPUs (Intel Xeon 6975P-C).", "r²SCAN+rVV10 single point with band energies, 3 runs (64 atoms, 16 k-points): from 11 s (bands at 26 k-points) to 42 s (bands at 63 k-points) on 16 vCPUs, summing to 68 s.", "r²SCAN+rVV10+SOC single point with band energies, 2 runs (64 atoms, 12 k-points): 61 s (bands at 17 k-points) and 63 s (with a search for the band edges over many further k-points) on 16 vCPUs (Intel Xeon).", "Together these used 65 vCPU-minutes and 19 s of an H100."]}}